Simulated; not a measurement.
{"reaction": "BH3 + H2O → BH2(OH) + H2", "what": "Exchange of H in borane with H2O, in the gas", "ligands": {"OH": "hydroxo"}, "about": "Each species is calculated as one uncharged molecule in vacuum, in its lowest form found, whatever its form in a real solid, liquid or vapour. Molecules are chosen to fill series, and some have never been made.", "series": ["Exchange of H in MH3 with H2O, in the gas", "Exchange of X in BX3 with H2O, in the gas", "Exchange of H in BH3 with a co-reactant, in the gas"], "method": {"program": "The DFT code, in Gaussian basis sets, with all electrons and scalar relativity (X2C).", "structures": "Shapes, conformers and spins were searched with the learned potential OrbMol-v2. The lowest few of each spin were then relaxed in PBE0-D3(BJ), which also gave the harmonic vibrations. That used x2c-TZVPPall on C and H, and the energies' basis on other atoms.", "energies": "Single points on those structures, each with a search for lower electronic states, in x2c-TZVPPall (quadruple zeta from K on) with added diffuse functions, and with no counterpoise correction. Open shells are unrestricted, and so is a singlet where that lowers it. Each species has the spin that is lowest in ωB97M-V, which is the main method. ωB97M(2) is a double hybrid.", "CCSD(T)": "On restricted Hartree–Fock orbitals, in x2c-TZVPPall, plus MP2's change on going to x2c-QZVPPall with added diffuse functions. Hf to Hg instead have cc-pwCVTZ-PP and cc-pwCVQZ-PP, with core potentials. The valence is correlated, with any shells just under it, and the rest is frozen. It isn't extrapolated to a complete basis.", "thermal_terms": "An ideal gas at 1 bar, of rigid rotors with PBE0-D3(BJ)'s unscaled harmonic vibrations. The entropy of modes under about 100 cm⁻¹ is damped by Grimme's formula. Only one conformer counts, so entropies and free energies of floppy molecules are rough. All the methods share these terms, and the spin–orbit shift.", "charges_and_bond_orders": "Intrinsic charges and spin populations come from the DFT code's own form of intrinsic atomic orbitals, and bond orders are Wiberg–Mayer indices in similar orbitals.", "spin_orbit_coupling": "Only degenerate radicals' first-order lowering is counted, from their PBE0 orbitals, or for a free atom from the DFT code's built-in PBE atom."}, "check_against_measurements": "On 30 measured exchange enthalpies (nearly all the mean, per ligand, of replacing all of a centre's halides, methyls or hydrides with HF or water), ωB97M-V is off by a mean of 5 kJ/mol (11%), and passes the marks that were set beforehand. Its changes between like molecules are 19% off, and 58 of the 58 clear ones have the right sign. The other methods' mean errors are PBE0-D3(BJ) 15% on 32, r²SCAN-D4 10% on 32, ωB97M(2) 9.7%, CCSD(T) 7.6%. Cases that the two ωB97M functionals were probably fitted to don't count for those.", "check_of_the_search": "Of 139 random reactions that were searched again, with 2.5 times the effort and other random starts, 0 of 263 species and 2 of 32 saddles came out over 4 kJ/mol lower. The largest fall in a barrier was 41 kJ/mol (13%). The reaction enthalpies moved by a mean of 0.1 kJ/mol (0.04%). That leaves out 1 whose repeat hadn't ended.", "products_less_reactants": {"enthalpy_at_298_K_kJ_per_mol": {"ωB97M-V": -134.0, "PBE0-D3(BJ)": -132.8, "r²SCAN-D4": -140.7, "ωB97M(2)": -134.1, "CCSD(T)": -132.6}, "agreement": "The 5 values agree on its sign. They span 8 kJ/mol, or 6% of ωB97M-V's.", "its_parts_kJ_per_mol": {"ωB97M-V electronic energy": -127.3, "spin–orbit shift": 0.0, "PBE0-D3(BJ) zero-point energy": -5.9, "heating to 298 K": -0.8}, "PBE0-D3(BJ)_entropy_at_298_K_J_per_mol_K": -16, "ωB97M-V_Gibbs_energy_at_1_bar_kJ_per_mol": {"298 K": -129, "500 K": -126, "700 K": -124}, "D3(BJ)_dispersion's_part_of_PBE0's_value_kJ_per_mol": -0.8}, "barrier": {"path": "One step, in the reactant's spin, in which one molecule of the co-reactant binds to the centre, and passes a hydrogen to the leaving ligand's donor atom. No other mechanism was searched, and one may be faster. Any complex of the two reactants isn't calculated here. Where a Lewis acid meets a base such as NH3 or H2O, the barrier from their complex can be higher by 100 kJ/mol or more.", "search": "It's the lowest found in 16 tries with the learned potential OrbMol-v2, refined in PBE0-D3(BJ). It was followed downhill to both sides in PBE0-D3(BJ) too.", "check_against_measurements": "This kind of step is unchecked, as the check had no such case. A check on 9 measured activation energies (of β-hydride elimination from alkyls of B, Al and Ga, and of the decay of SiH4, Si2H6 and GeH4) missed its marks, as only 5 gave a saddle in PBE0. With ωB97M-V added for such saddles, 9 of the same cases give one, and ωB97M-V is off by a mean of 10 kJ/mol (6.3%), and most on Si2H6, whose saddle lies under its products. Its changes between like molecules are 83% off, and too few are clear for a verdict.", "from_the_separate_reactants_to_the_saddle_without_tunnelling": {"enthalpy_at_298_K_kJ_per_mol": {"ωB97M-V": 35.1, "PBE0-D3(BJ)": 16.4, "r²SCAN-D4": 12.8, "ωB97M(2)": 38.7, "CCSD(T)": 43.8}, "agreement": "The 5 values agree on its sign. They span 31 kJ/mol, or 88% of ωB97M-V's.", "its_parts_kJ_per_mol": {"ωB97M-V electronic energy": 34.1, "spin–orbit shift": 0.0, "PBE0-D3(BJ) zero-point energy": 9.8, "heating to 298 K": -8.8}, "PBE0-D3(BJ)_entropy_at_298_K_J_per_mol_K": -131, "ωB97M-V_Gibbs_energy_at_1_bar_kJ_per_mol": {"298 K": 74, "500 K": 101, "700 K": 129}, "D3(BJ)_dispersion's_part_of_PBE0's_value_kJ_per_mol": -3.0}, "saddle_in_PBE0-D3(BJ)": {"imaginary_wavenumber_cm⁻¹": 1343, "breaking": [{"bond": "O–H", "length_Å": 1.263, "order": 0.31}, {"bond": "B–H", "length_Å": 1.333, "order": 0.61}], "forming": [{"bond": "H–H", "length_Å": 1.027, "order": 0.25}, {"bond": "B–O", "length_Å": 1.578, "order": 0.71}], "moving_hydrogen's_intrinsic_charge_e": 0.37, "centre's_intrinsic_charge_e": -0.17, "atoms_Å": "B 0.000 0.000 0.000; H 0.717 -0.718 -0.626; H 0.603 1.188 0.029; H -0.285 -0.255 1.133; O -1.221 0.504 -0.862; H -0.289 1.263 -0.475; H -1.982 0.631 -0.292"}}, "rates": {"method": "Transition-state theory for this one path, with no tunnelling or recrossing, for a free precursor molecule in 100 Pa of the co-reactant. It's capped where the step or its reverse would outrun the collisions of hard spheres 5 Å across. Where the two bind by over about 90 kJ/mol, most of the precursor can be held as their complex, and reacts more slowly than this. It's the forward rate alone, in the high-pressure limit, so a small molecule at a reactor's pressure can be far slower, and a surface far faster. The rates aren't checked against measurements, and an error of 10 kJ/mol changes one 8-fold at 300 °C. The methods share their entropies, whose error can be tenfold too, and isn't in the spread.", "200 °C": {"log10_of_the_rate_per_s": {"ωB97M-V": -0.8, "PBE0-D3(BJ)": 1.3, "r²SCAN-D4": 1.7, "ωB97M(2)": -1.2, "CCSD(T)": -1.7}, "spread_across_methods_in_powers_of_ten": 3.4, "in_ωB97M-V": {"set_by": "the saddle", "ΔH_kJ_per_mol": 33, "log10_of_the_prefactor_of_exp(−ΔH/RT)_per_s": 2.8}}, "300 °C": {"log10_of_the_rate_per_s": {"ωB97M-V": -0.1, "PBE0-D3(BJ)": 1.6, "r²SCAN-D4": 2.0, "ωB97M(2)": -0.4, "CCSD(T)": -0.9}, "spread_across_methods_in_powers_of_ten": 2.8, "in_ωB97M-V": {"set_by": "the saddle", "ΔH_kJ_per_mol": 32, "log10_of_the_prefactor_of_exp(−ΔH/RT)_per_s": 2.9}}, "400 °C": {"log10_of_the_rate_per_s": {"ωB97M-V": 0.4, "PBE0-D3(BJ)": 1.9, "r²SCAN-D4": 2.2, "ωB97M(2)": 0.2, "CCSD(T)": -0.2}, "spread_across_methods_in_powers_of_ten": 2.4, "in_ωB97M-V": {"set_by": "the saddle", "ΔH_kJ_per_mol": 32, "log10_of_the_prefactor_of_exp(−ΔH/RT)_per_s": 2.9}}}, "species": [{"species": "BH3", "name": "borane", "formula": "H3B", "spin": "singlet", "starts_relaxed": {"by the learned potential": 16, "by DFT, until clearly higher": 3}, "in_PBE0-D3(BJ)": {"bonds_to_the_centre": [{"ligand": "H", "count": 3, "distances_Å": {"B–H": 1.193}, "bond_order": 1.0, "relaxed_force_constant_N_per_m": 381, "ligand's_intrinsic_charge_e": 0.03}], "angles_degrees": {"H–B–H": [120]}, "centre's_charge_e": {"intrinsic": -0.08, "Bader": 1.89}, "dipole_moment_D": 0.0, "highest_filled_level_eV": -9.92, "orbital_gap_eV": 7.94, "zero_point_energy_kJ_per_mol": 68.6, "entropy_at_298_K_J_per_mol_K": 188, "strongest_harmonic_infrared_bands_[cm⁻¹,km/mol]": [[1148, 78], [1192, 23], [2695, 246]], "atoms_Å": "B 0.000 0.000 0.000; H 0.316 -0.720 -0.897; H -0.012 1.182 -0.160; H -0.305 -0.462 1.056"}}, {"species": "H2O", "name": "water", "formula": "H2O", "smiles": "O", "spin": "singlet"}, {"species": "BH2(OH)", "name": "hydroxyborane", "formula": "H3BO", "spin": "singlet", "starts_relaxed": {"by the learned potential": 24, "by DFT, until clearly higher": 3}, "in_PBE0-D3(BJ)": {"bonds_to_the_centre": [{"ligand": "H", "count": 2, "distances_Å": {"B–H": 1.195}, "bond_order": 0.97, "relaxed_force_constant_N_per_m": 376, "ligand's_intrinsic_charge_e": 0.01}, {"ligand": "OH", "count": 1, "distances_Å": {"B–O": 1.348}, "bond_order": 1.3, "relaxed_force_constant_N_per_m": 685, "ligand's_intrinsic_charge_e": -0.17}], "angles_degrees": {"H–B–H": [123], "H–B–O": [117, 121]}, "centre's_charge_e": {"intrinsic": 0.18, "Bader": 2.06}, "dipole_moment_D": 1.53, "highest_filled_level_eV": -8.88, "orbital_gap_eV": 8.33, "zero_point_energy_kJ_per_mol": 93.1, "entropy_at_298_K_J_per_mol_K": 230, "strongest_harmonic_infrared_bands_[cm⁻¹,km/mol]": [[782, 83], [1178, 116], [1383, 150], [2555, 102], [2657, 172]], "atoms_Å": "B 0.000 0.000 0.000; H 0.407 -1.119 -0.105; H -0.412 0.630 -0.935; O 0.020 0.541 1.235; H -0.316 1.438 1.266"}}, {"species": "H2", "name": "hydrogen", "formula": "H2", "smiles": "[H][H]", "spin": "singlet"}], "run_times": ["search over shapes, conformers and spins, with the learned potential OrbMol-v2, 4 runs (2 to 5 atoms): 10 to 17 s each on 4 vCPUs (AMD EPYC, Intel Xeon).", "PBE0-D3(BJ) relaxations and vibrations, in the DFT code, 4 runs (2 to 5 atoms): 3 to 34 s each on 4 vCPUs (AMD EPYC).", "single points in four functionals, with PBE0's charges and bond orders, in the DFT code, 5 runs (2 to 7 atoms): 10 to 27 s each on 4 vCPUs (AMD EPYC).", "CCSD(T) in a triple-zeta basis, and MP2 in a quadruple-zeta one, in the DFT code, 5 runs (2 to 7 atoms): 3 to 11 s each on 4 vCPUs (AMD EPYC).", "search for the saddle point, with the learned potential OrbMol-v2 (7 atoms): 54 s on 4 vCPUs (AMD EPYC).", "PBE0-D3(BJ) saddle search and vibrations, in the DFT code (7 atoms): 63 s on 4 vCPUs (AMD EPYC)."]}